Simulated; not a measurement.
{"formula": "Li5NAt2", "space_group": "Immm", "property": "band gap under pressure", "method": {"name": "r²SCAN, from cells of slightly less and more volume with the shape and atoms relaxed, at 0 K", "program": "dft", "known_error": "In our tests of r²SCAN on nine mostly stiff crystals without moments, the gap's dE/d ln V was on average 1.0 eV from the measured one and its dE/dP 7 meV per GPa, though a soft crystal's error per GPa can be many times that."}, "notes": ["The slopes leave out spin–orbit coupling, which can change them.", "The remaining notes are on the crystal's structure and ground state.", "Rough estimates, from structures that learned potentials relaxed, put some other structures of this formula higher, and DFT didn't calculate them.", "Nearly all the compounds of At from which the hull is built are copies of like elements' compounds, so a missing competing phase is likelier than usual.", "Spin–orbit coupling, left out unless a result names it, is strong in At. In our r²SCAN tests it raised four astatides' formation energies by 0.2 eV per At atom, lowered KAtF₄'s by as much, and narrowed the astatides' gaps by up to 0.9 eV.", "The gap in r²SCAN is typically 20 to 30% too narrow, by our tests."], "values": {"gap_slope_with_pressure_meV_per_GPa": 89.7, "gap_slope_with_log_volume_eV": -2.01, "least_direct_gap_slope_with_log_volume_eV": -2.69, "hydrostatic_bulk_modulus_GPa": 22.4}, "structure": {"cell": {"a": 4.15, "b": 6.633, "c": 12.688}, "sites": [["Li", "2a", 0, 0, 0], ["Li", "8l", 0, 0.3013, 0.3911], ["N", "2b", 0, 0.5, 0.5], ["At", "4j", 0.5, 0, 0.3306]], "relaxed_in": "r²SCAN", "starting_structure": "a guess, made by putting other elements into another crystal's structure, with its cell estimated from like compounds, by learned potentials and a fit to DFT's volumes"}, "ground_state": {"method": "r²SCAN", "program": "dft", "energy_above_hull_meV_per_atom": 0, "band_gap_eV": 2.29, "band_gap_with_spin_orbit_eV": 2.22, "magnetic_order": "none"}, "notes_on_the_results": {"notes": ["With 2% less and more volume (steps of 0.02 in ln V), and the shape and atoms relaxed, the pressure changes by +0.47 and −0.43 GPa, which is a bulk modulus of 22.4 GPa. Each 1% of volume changes a by 0.24%, b by 0.34% and c by 0.42%.", "The r²SCAN gap changes by +41 meV when squeezed and by −39 meV when stretched, so dE/d ln V is −2.01 eV and dE/dP is 89.7 meV per GPa.", "The least direct gap changes by +55 meV when squeezed and by −52 meV when stretched, so its dE/d ln V is −2.69 eV and its dE/dP is 120.2 meV per GPa."]}, "run_times": {"this_property": ["r²SCAN relaxation in a fixed cell, 8 runs (8 atoms, 243 k-points): from 3 s (1 step) to 10 s (3 steps) on 16 vCPUs (AMD EPYC), summing to 55 s.", "r²SCAN single point with band energies, 3 runs (8 atoms, 48 k-points, bands at 48 k-points): 4 s each on 4 vCPUs (AMD EPYC), summing to 12 s.", "Together these used 15 vCPU-minutes."]}}